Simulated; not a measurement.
{"formula": "Fe2Al3", "space_group": "I4/mmm", "property": "magnetic moments under pressure", "method": {"name": "r²SCAN, from cells of slightly less and more volume with the shape and atoms relaxed, at 0 K", "program": "dft", "known_error": "In our tests of r²SCAN on three strongly magnetic metals, the net moment's fall with pressure was within 12% of the measured one in two of them, but three times too small in YFe₂, and in 29 crystals whose d ln m/d ln V was 1 or more, another meta-GGA found no magnetic order in half, and typically differed by a factor of two in the rest."}, "notes": ["The remaining notes are on the crystal's structure and ground state.", "r²SCAN puts the magnetic metals Cr, Fe and Co too low in energy beside many of their compounds, so one that has been made can seem unstable, most of all where that element is among its competing phases.", "r²SCAN can give a metal moments that are too large, or that the real one lacks, and can choose the wrong order."], "structure": {"cell": {"a": 2.956, "c": 14.215}, "sites": [["Fe", "4e", 0, 0, 0.3987], ["Al", "2a", 0, 0, 0], ["Al", "4e", 0, 0, 0.1894]], "relaxed_in": "r²SCAN", "starting_structure": "a calculated one from the Alexandria database"}, "values": {"log_moment_slope_with_log_volume": 4.22, "hydrostatic_bulk_modulus_GPa": 123}, "ground_state": {"method": "r²SCAN", "program": "dft", "energy_above_hull_meV_per_atom": 56, "magnetic_order": "antiferromagnetic"}, "notes_on_the_results": {"notes": ["With 2% less and more volume (steps of 0.02 in ln V), and the shape and atoms relaxed, in the same magnetic order, the pressure changes by +2.56 and −2.35 GPa, which is a bulk modulus of 123 GPa. Each 1% of volume changes a by 0.33% and c by 0.35%.", "The integral of the spin density's size, which is 0.58 μB per atom, changes by −8.86% when squeezed and by +8.04% when stretched, so d ln m/d ln V is 4.22."]}, "run_times": {"this_property": ["r²SCAN relaxation in a fixed cell, 6 runs (10 atoms, 768 k-points, spin-polarised): from 14 s (2 steps) to 25 s (4 steps) on 16 vCPUs (AMD EPYC), summing to 1.9 min."]}}